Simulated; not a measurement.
{"formula": "YF3", "space_group": "Pnma", "property": "an error bar on a formation energy", "method": {"name": "BEEF-vdW's ensemble, starting from the crystal as relaxed in r²SCAN", "program": "VASP 6.6.1", "settings": {"compare": "elements"}, "run_in": "BEEF-vdW", "as_run": ["Energies in BEEF-vdW, by VASP. Each spread is one standard deviation over its ensemble of functionals, with the structures and densities held.", "The crystal was relaxed again in BEEF-vdW, and its volume grew by 10.8%."], "by_quantity": ["formation energy: BEEF-vdW, with its ensemble's spread"], "in_general": "The crystal, its elements and competing phases are relaxed in BEEF-vdW, which has an ensemble of variants (Wellendorff et al., 2012). All variants are GGAs with the same dispersion, so their spread misses shared errors. Of our 124 nonmagnetic compounds, 65% had a measured enthalpy within one spread. BEEF-vdW's formation enthalpies averaged 0.18 eV per atom too shallow for insulators, 0.12 for carbides, nitrides and borides, and about right for intermetallics. VASP gives the energies, their parts, forces and stresses, and ASE makes the ensemble's members from the parts. Our own scripts step the structures to their minima, take differences between phases, and work out the members' spread and shares."}, "notes": ["Energies in BEEF-vdW, by VASP. Each spread is one standard deviation over its ensemble of functionals, with the structures and densities held.", "It wasn't set against any competing phase."], "caution": "Some of these results are doubtful; see the notes after them.", "structure": {"cell": {"a": 6.378, "b": 6.862, "c": 4.375}, "sites": [["Y", "4c", 0.1311, 0.25, 0.0621], ["F", "4c", 0.4775, 0.25, 0.912], ["F", "8d", 0.1653, 0.5632, 0.8798]], "relaxed_in": "r²SCAN", "starting_structure": "a measured one from the Crystallography Open Database"}, "values": {"formation_energy_in_BEEF-vdW_in_eV_per_atom": "-4.262 (relaxed again to a c axis 12% longer than its ground state's)", "spread_of_the_formation_energy_over_BEEF-vdW's_ensemble_in_eV_per_atom": "0.289 (relaxed again to a c axis 12% longer than its ground state's)"}, "notes_on_the_results": {"notes": ["The crystal was relaxed again in BEEF-vdW, and its volume grew by 10.8%.", "Formation energy: −4.262 eV per atom, with a spread of 0.289, from hcp Y (space group P6_3/mmc) and F₂ molecules.", "In BEEF-vdW the crystal relaxed again to a c axis 12% longer than its ground state's. So a difference from a value for the ground state's structure may be partly the structure's."], "on_the_method": {"uncertainty_of_the_calculation": {"formation energy": "0.29 eV per atom"}}}, "run_times": {"this_calculation": ["VASP, BEEF-vdW single point, 2 runs (16 atoms): 26 s (24 k-points, light settings) and 56 s (96 k-points) on 32 vCPUs.", "The learned potential PET-OMat, finite-difference Hessian to precondition DFT's relaxation, 2 runs (16 atoms): 9 s each on 4 vCPUs (AMD EPYC).", "VASP, BEEF-vdW relaxation, 2 runs (16 atoms, 24 k-points): 2.6 min (4 steps) and 4.4 min (10 steps) on 32 vCPUs.", "VASP, BEEF-vdW single point with its error ensemble (16 atoms, 96 k-points): 83 s on 32 vCPUs (AMD EPYC).", "VASP, BEEF-vdW single point with its error ensemble, 2 runs (2 atoms): 35 s (2,250 k-points) and 3.0 min (1 k-point) on 16 vCPUs (Intel Xeon).", "Together these used 6.2 vCPU-hours."]}}